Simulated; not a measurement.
{"formula": "TiNbS4", "space_group": "P2/m", "property": "plasma frequency and Fermi velocity", "method": {"name": "r²SCAN+rVV10", "program": "The DFT code and BoltzTraP2 26.3.1", "known_error": "In our tests on 28 metals, its plasma frequencies missed the measured ones by 13% in the median and were mostly too high, most of all in the magnets Fe and FeSn, at 1.7 and 2.6 times the measured."}, "notes": ["BoltzTraP2 interpolated the bands from 468 irreducible k-points. The sums over the Fermi surface are at 300 K, without spin–orbit coupling. The plasma frequency is Drude's, unscreened. All electrons are taken to have one mean free path λ, which isn't calculated. Correlations that make electrons heavier are left out."], "caution": "The crystal's structure or ground state is in some doubt; see the notes after the results.", "structure": {"cell": {"a": 5.878, "b": 3.383, "c": 6.293, "beta": 107.57}, "sites": [["Ti", "1a", 0, 0, 0], ["Nb", "1e", 0.5, 0.5, 0], ["S", "2m", 0.248, 0, 0.752], ["S", "2n", 0.2415, 0.5, 0.2426]], "relaxed_in": "r²SCAN+rVV10", "starting_structure": "a calculated one from the Alexandria database"}, "values": {"plasma_frequency_eV": 3.41, "rms_fermi_velocity_1e5_m_per_s": 4.83, "resistivity_times_mean_free_path_1e-16_ohm_m2": 21.1, "lowest_plasma_frequency_eV": 1.25, "highest_plasma_frequency_eV": 4.35, "resistivity_times_mean_free_path_along_best_axis_1e-16_ohm_m2": 13.2, "resistivity_times_mean_free_path_along_worst_axis_1e-16_ohm_m2": 138}, "ground_state": {"method": "r²SCAN+rVV10", "program": "dft", "energy_above_hull_meV_per_atom": 33, "magnetic_order": "none"}, "notes_on_the_results": {"notes": ["The plasma frequency is 4.35 eV along b, 3.78 along a and 1.25 normal to the ab plane, with a root mean square of 3.41. On their own k-mesh, these sums have 0.38 states per eV and atom at the Fermi level.", "The resistivity times λ is 13.2 × 10⁻¹⁶ Ω m² along b, 16.8 along a and 138 normal to the ab plane, with a harmonic mean of 21.1.", "The remaining notes are on the crystal's structure and ground state.", "Another structure of this formula, one from the Materials Project in space group C2/m, lies 9 meV per atom below the crystal."]}, "run_times": {"this_property": ["r²SCAN+rVV10 single point with band energies, 3 runs (6 atoms, 384 k-points): from 9 s (bands at 180 k-points) to 9 s (bands at 320 k-points) on 16 vCPUs (AMD EPYC), summing to 27 s.", "BoltzTraP2, band interpolation and Boltzmann transport, 2 runs (6 atoms, 4 bands): 4 s (180 irreducible k-points) and 4 s (468 irreducible k-points) on 4 vCPUs (AMD EPYC).", "Together these used 7.7 vCPU-minutes."]}}